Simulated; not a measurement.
{"fragment": "MoO2Br2", "formula": "MoO2Br2", "covered_by": "Si*, 12 in the cell, or 8.9 a nm²", "face": "Mo₃Si(110)", "about": "Part of a network of reactions for the thermal atomic layer deposition of Mo3Si on itself. The slab was cut from the crystal at rev-vdW-DF2's lattice (a = 4.891 Å), and is 6.7 Å thick, with its lowest 44% of atoms held and Si outermost. In rev-vdW-DF2 it had the lowest surface energy of 15 endings of 5 low-index faces that aren't polar, each in its smallest cell, at chemical potentials midway between those of the film's equilibria with its two neighbouring solids. In rev-vdW-DF2's tests of this slab with Cl, CO and an adatom, a finer k-mesh than the energies' moved an energy of adsorption by up to 0.008 eV (0.5%), a wider cell (where the site was the same) by 0.005 eV (0.3%), and more held layers by 0.05 eV (3.1%), where the percentages are of those energies' mean size.", "method": "Plane-wave PAW DFT in our DFT code. rev-vdW-DF2 made the structures and vibrations, from starts that learned potentials proposed, and r²SCAN+rVV10, optB88-vdW and RPBE are single points on those structures. optB88-vdW is close kin to rev-vdW-DF2, so their agreement shows little. RPBE has no dispersion, so it binds large fragments too weakly, to the slab and to each other. A star marks what is adsorbed. Energies are electronic, with no zero-point energy unless they say so. PET-MAD ran with D3 dispersion. The slab is Mo48Si24, with its lowest 32 atoms held, in a cell of 1.35 nm² by 25 Å, with a dipole correction. Its k-mesh is 2×2 shifted for structures and 3×3 shifted for energies, which are extrapolated from a Gaussian smearing of 0.2 eV. Each energy had a search for lower electronic states. rev-vdW-DF2's also tested for a magnet, and the other methods have spin only where it found one. In a bond or a structure the slab's atoms are marked (s) and the layer's (l), and z is from the slab's highest atom under the layer alone. Atoms count as bonded within 1.22 times the sum of their covalent radii plus 0.1 Å, and hollows of different stacking aren't told apart. Wavenumbers are with the slab held still, so by the reduced mass the stretch of a bond to one of its atoms is too low, by up to about half where that atom is much the lighter. The layer is held still too, so the stretch of a heavy atom's bond to one of its light atoms can be several times too low. The layer serves as the surface. Its atoms stay near their places in the lowest arrangement found in which all touch the slab, and none of the slab's moves by over about 1.8 Å. Each energy is taken against that layer alone. Whatever the equation names is added to the whole layer. Whether such a layer would form, or last at a process's temperature, isn't tested here.", "the_layer_alone_in_rev-vdW-DF2": {"copies_by_their_bonds": {"Si to 3 Mo and 2 Si": 6, "Si to 2 Mo and 2 Si": 4, "Si to 3 Mo and 1 Si": 2}, "contacts_of_bonding_length_between_copies": {"Si–Si": 9}}, "known_errors": ["Against 9 binding energies of H, O and small molecules on Ru, Rh and Ir, derived from measurements, the mean absolute error was 0.33 eV (29% of the mean size) in rev-vdW-DF2, 0.49 (43%) in r²SCAN+rVV10, 0.33 (29%) in optB88-vdW and 0.29 (25%) in RPBE. In rev-vdW-DF2, all of them were too strong. RPBE's error is mostly that of NH₃ and two alkanes, which it binds too weakly or not at all. In rev-vdW-DF2, 7 differences between them of over 0.2 eV (0.61 on average) were 25% off, and 100% had the right sign. So rev-vdW-DF2 missed our pass mark (0.2 eV and 25%, with differences under 50% off and 85% right in sign). Trends between faces are barely tested. No measured case had a halogen, a precursor or a large ligand, or was on Mo or a compound.", "In all 26 whole reactions that were checked against tabulated enthalpies (of metal halides, carbonyls and RuO₄), all four methods put the way from the gaseous precursor to the film too far uphill, by a mean 1.6 to 1.9 eV a molecule (47% to 57% of the mean size). Their spread doesn't show this error, and how it's shared among the steps is unknown.", "That check is of clean faces. Among spectators only two values were checked, water's binding among O on Ru and CO's barrier to burning among O on Rh (with 0.44 of a layer, against the measured 0.5), and the mean absolute error was 0.18 eV (20% of the mean size) in rev-vdW-DF2, 0.33 (37%) in r²SCAN+rVV10, 0.18 (21%) in optB88-vdW and 0.27 (30%) in RPBE. These are too few for a pass.", "A lower arrangement may exist. A fragment that is no step's reactant has seldom had such a start.", "Of 161 random states and tops on covered faces, a search twice as long from another seed found one lower by over 0.1 eV for 29 (18%), by 1.12 eV at most, and only a higher one for 25. It found one for 1 of the 2 that had none.", "In 14 random cases with no spin in the narrower cells, VASP's r²SCAN+rVV10 gave the saddles' heights over their two ends within 0.008 eV of this program's on average (1.0% of their mean size), and 0.04 eV at worst."], "search": "The learned potential PET-MAD relaxed 112 starts, and then 96 changes to the lowest. The starts brought the free molecule down onto the layer, and as that could bond its centre to the surface, 72 more were docked. Another learned potential relaxed the lowest again, with more starts. DFT relaxed 5 of the proposed structures.", "reaction": "MoO2Br2(g) → MoO2Br2*", "its_energy_eV": {"covered": {"rev-vdW-DF2": -2.68, "r²SCAN+rVV10": -3.1, "optB88-vdW": -2.73, "signs": "agree"}, "clean": {"rev-vdW-DF2": -3.38, "r²SCAN+rVV10": -3.62, "optB88-vdW": -3.34, "RPBE": -1.33}}, "rise_from_the_clean_face_eV": {"rev-vdW-DF2": 0.7, "r²SCAN+rVV10": 0.52, "optB88-vdW": 0.61, "signs": "agree"}, "in_rev-vdW-DF2": {"bonded": "Mo to 1 Mo and 4 Si; Br to 1 Mo; O to 2 Si; O to 1 Si", "bonded_on_the_clean_face": "Mo to 3 Mo and 3 Si; Br to 1 Mo (×2); O to 1 Mo and 1 Si (×2)", "bonds_to_the_slab_Å": {"Mo1–Si(l)": [2.47, 2.53, 3.11], "Mo1–Si(s)": [2.53], "Mo1–Mo(s)": [3.36], "Br2–Mo(s)": [2.86], "O4–Si(l)": [1.75, 1.76], "O5–Si(l)": [1.65]}, "own_bonds_Å": {"Mo1–Br2": 2.56, "Mo1–Br3": 2.47, "Mo1–O4": 2.33, "Mo1–O5": 1.97}, "bader_charge_e": -2.58, "bader_charges_e": {"Mo1": 1.15, "Br2": -0.43, "Br3": -0.41, "O4": -1.55, "O5": -1.33}, "work_function_eV": {"the_layer_alone": 4.97, "with_it": 5.2}, "structure_Å": "Mo1 0.00 0.00 2.25; Br2 -0.67 2.46 2.42; Br3 -1.39 -1.10 3.96; O4 0.86 -2.15 2.00; O5 1.86 0.53 2.63; Mo(s) -0.68 1.96 -0.40; Si(s) 0.89 -0.06 -0.12; Si(l) -2.12 0.22 0.87; Si(l) -0.48 -2.00 0.87; Si(l) 2.93 0.59 1.38; Si(l) 2.18 -2.60 0.95"}, "doubts": ["Some of these results are doubtful; see the notes after them."], "notes_on_the_results": {"doubts": ["On PET-MAD 17 of 112 starts of MoO2Br2* on the clean face broke up, so it may split as it lands. Its state is only the lowest that stayed whole."]}, "run_times": ["a search for a fragment's layers with the learned potential PET-MAD (104 atoms): 2,033 s on 16 vCPUs (AMD EPYC).", "anneals by molecular dynamics, and relaxations with a learned potential, and not DFT (84 atoms): 94 s on one shared H100.", "relaxations with a learned potential, and not DFT, 2 runs (84 to 89 atoms): 1 to 24 s each on one shared H100.", "rev-vdW-DF2 relaxation of a slab in our DFT code, 10 runs (84 to 89 atoms): 54 to 491 s each on 16 vCPUs (AMD EPYC, Intel Xeon).", "rev-vdW-DF2 single point on a slab in our DFT code, with a search for lower electronic states, 5 runs (84 to 89 atoms): 22 to 727 s each on 16 vCPUs (AMD EPYC, Intel Xeon).", "a search for a fragment's poses with the learned potential PET-MAD (89 atoms): 867 s on 16 vCPUs (AMD EPYC).", "r²SCAN+rVV10 single point on a slab in our DFT code, with a search for lower electronic states, 2 runs (84 to 89 atoms): 214 to 233 s each on 16 vCPUs (AMD EPYC, Intel Xeon).", "optB88-vdW single point on a slab in our DFT code, with a search for lower electronic states, 2 runs (84 to 89 atoms): 66 to 70 s each on 16 vCPUs (AMD EPYC, Intel Xeon).", "RPBE single point on a slab in our DFT code, with a search for lower electronic states, 2 runs (84 to 89 atoms): 57 to 61 s each on 16 vCPUs (AMD EPYC, Intel Xeon).", "rev-vdW-DF2 force constants of an adsorbate by finite differences in our DFT code (89 atoms): 504 s on 16 vCPUs (AMD EPYC)."]}